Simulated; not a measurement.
{"material": "amorphous SiO₂/largely crystalline HfO₂ with an oxide layer of 50% Lu and 50% Sc", "family": "dipole layers between amorphous silica and largely crystalline hafnia", "design": {"dopant": "Sc", "codopant": "Lu", "share": 50}, "added_cations_1e14_per_cm2": {"Lu": 3.63, "Sc": 3.63}, "method": "Learned potentials made this structure. NEP89 quenched the two films, and PET-MAD relaxed them, and then, with every mass set to 25 u, melted the middle of the stack at 5000 K, held it at 3200 K for 4.5 ps, cooled it to 1400 K in 9 ps and then to 100 K, and relaxed it. r²SCAN at 500 eV (PAW, Γ point, dipole correction) then relaxed it for up to 12 steps, towards 0.12 eV/Å. Atoms tagged 0 stayed where the potentials put them, and those tagged 2 moved as one body. The undoped stacks' and crystalline oxides' values were calculated beforehand in the DFT code, with the same PAW files. A threshold shift is the vacuum step of a blank, which is the same stack with a layer of HfO₂, less this stack's.", "check_against_measurements": "This method missed its check: for six elements, differences between mean shifts were 0.32 V off, where 0.25 was allowed and predicting no change gives 0.44. That supports a large change's direction, and not its size. The other quantities are unchecked. No measured shift was compared for Lu. Measured with Sc alone, in other stacks: −0.05 V for a whole film of its oxide, with fixed charge taken out (Adachi et al., ECS Transactions 11(4), 157, 2007).", "limits": "There is no silicon channel, gate metal or fixed charge, and the layer was put at the interface by hand. The potentials have no explicit long-range electrostatics. PET-MAD's energies favour large dipoles more than r²SCAN's do, so it probably exaggerates differences between layers. The slab's free faces can set its gap. The melt's height is fixed by an assumed volume for each oxide, which the added thickness mostly repeats.", "note": "This is one small glass. Its step scatters from glass to glass by 0.6 to 1.2 V, depending on the layer, so only the mean of many is a prediction. A state's shares are as the DFT code divides it among the atoms, and another division would give other shares.", "zero_of_the_shifts": "The blank only adds HfO₂ to HfO₂, which should shift nothing, yet its vacuum step lies 0.26 ± 0.05 V from that of the stack with no layer, for an unknown cause. So the zero of these shifts is unsure by about that much, and those from the blank were mostly more negative than the measured ones. This layer's mean shift is negative from the blank and positive from the stack with no layer, so the calculation doesn't show which way it moves a threshold.", "threshold_shift_of_all_cells_V": {"mean": -0.151, "standard_error": 0.079, "cells": 128, "mean_from_the_stack_with_no_layer": 0.113}, "r2SCAN": {"vacuum_step_hafnia_less_silica_eV": -1.47, "slab_gap_eV": 4.16, "highest_filled_state_shares": {"Si": 0.03, "O": 0.95, "Hf": 0.0, "Lu": 0.0, "Sc": 0.01}, "lowest_empty_state_shares": {"Si": 0.0, "O": 0.39, "Hf": 0.61, "Lu": 0.0, "Sc": 0.0}, "threshold_shift_V": -0.551, "largest_force_left_eV_per_angstrom": 0.101, "dopants": {"Lu": {"effective_coordination_number": 5.87, "oxygen_bond_angstrom": 2.224, "share_of_its_oxygens_on_Si": 0.32, "share_of_its_oxygens_on_Hf": 0.77}, "Sc": {"effective_coordination_number": 4.17, "oxygen_bond_angstrom": 2.01, "share_of_its_oxygens_on_Si": 0.67, "share_of_its_oxygens_on_Hf": 0.5}}, "Si_O_Si_bridges": 40, "oxygens_on_one_Si": 16, "O_O_bonds": 0}, "structure_from_the_learned_potentials": {"cell_angstrom": [10.5, 10.5, 29.0], "elements": "Si O O Si O O Si O O O O O O O O O O O Si Si O Si O O O O Si Si O O Si O O Si Si O Si O Si Si O O O O Si Si O O O O O O O Si Si O O O Si Si Si O O Si O O O Si O O O Si O Hf Hf O Hf O O O Hf O O Hf O O O O O O Hf Hf Hf O O O O Hf O Hf Hf O O Hf Hf O O Hf O Hf Hf O Hf O Hf O Hf O O O O O Hf O O Hf O O O Hf O O O O O O O O O O O Hf O Hf O O Lu O O Lu O O O Sc Lu O Lu O O O Sc Sc Sc O", "tags": "11011001011100100110111101100100010001010000011110010010001101101000101011122212211221222112121122221112122112222112111122112212112121122122111211111111111111111111", "positions_angstrom": [[3.154, 9.436, 10.995], [3.108, 6.503, 9.942], [6.627, 9.704, 5.45], [6.98, 0.103, 11.342], [8.494, 7.528, 9.999], [6.718, 4.893, 7.644], [4.509, 2.993, 8.357], [5.876, 2.983, 9.256], [7.6, 8.615, 7.742], [2.269, 2.431, 10.694], [7.666, 4.77, 10.174], [4.283, 9.954, 9.949], [5.556, 5.339, 5.307], [1.045, 4.351, 5.967], [2.457, 10.469, 11.983], [8.348, 3.036, 8.307], [1.243, 9.675, 5.581], [10.312, 2.662, 10.85], [1.635, 6.29, 10.713], [0.204, 8.68, 6.357], [6.118, 8.408, 13.752], [4.969, 9.245, 13.007], [2.442, 1.435, 14.167], [7.635, 6.237, 12.236], [4.457, 6.346, 7.426], [5.625, 0.012, 12.226], [7.489, 6.398, 10.668], [7.862, 9.688, 6.527], [9.864, 2.401, 6.27], [1.664, 6.651, 12.261], [4.021, 10.445, 8.466], [7.293, 3.114, 5.859], [2.915, 6.08, 5.333], [1.092, 3.246, 9.963], [3.371, 5.82, 8.489], [4.822, 3.277, 6.777], [7.117, 3.914, 8.888], [2.056, 8.977, 9.94], [1.555, 5.878, 6.223], [9.694, 9.731, 12.101], [3.652, 4.265, 8.906], [3.831, 10.454, 5.346], [1.917, 5.953, 7.804], [3.85, 1.557, 8.556], [6.113, 4.17, 6.305], [2.678, 10.394, 14.72], [6.225, 7.132, 9.848], [4.131, 6.634, 16.128], [3.996, 8.45, 12.004], [1.891, 1.73, 6.199], [5.171, 9.845, 7.485], [1.147, 4.788, 10.387], [8.015, 0.734, 7.015], [0.844, 2.901, 6.704], [2.829, 5.615, 16.199], [9.223, 9.119, 5.849], [2.683, 10.059, 7.631], [0.941, 3.118, 8.317], [0.527, 8.671, 9.559], [7.247, 8.356, 9.289], [2.395, 0.167, 6.144], [9.978, 8.379, 12.909], [5.32, 8.992, 17.826], [8.362, 2.306, 6.836], [0.452, 7.124, 9.944], [4.749, 7.971, 5.427], [0.517, 7.113, 5.966], [4.431, 6.442, 5.812], [10.175, 9.702, 10.544], [0.293, 8.938, 7.964], [6.935, 9.795, 9.937], [5.069, 9.499, 5.886], [1.69, 9.19, 14.467], [6.56, 2.064, 19.657], [9.1, 1.69, 14.502], [3.742, 9.116, 21.874], [4.859, 7.368, 22.163], [6.224, 0.365, 23.635], [0.424, 2.64, 17.683], [3.74, 5.621, 21.874], [4.857, 0.366, 22.16], [4.213, 9.836, 14.36], [9.679, 7.056, 15.196], [7.523, 9.11, 23.264], [3.742, 2.119, 21.872], [2.318, 4.005, 19.815], [8.992, 5.614, 21.875], [6.268, 2.111, 21.677], [8.667, 0.36, 23.685], [7.417, 0.62, 15.091], [9.097, 7.142, 17.123], [2.274, 9.115, 23.267], [1.101, 5.668, 19.537], [3.418, 3.868, 23.687], [2.773, 9.262, 18.423], [10.299, 5.581, 17.909], [8.667, 3.859, 23.684], [4.856, 3.869, 22.16], [8.672, 7.362, 23.691], [7.519, 2.11, 23.261], [1.852, 2.301, 16.162], [5.248, 3.793, 20.128], [7.825, 3.592, 19.374], [2.271, 2.117, 23.263], [4.005, 0.298, 18.01], [0.975, 3.867, 23.636], [8.993, 9.11, 21.874], [0.915, 8.918, 19.42], [2.542, 5.81, 17.846], [10.111, 7.362, 22.166], [10.107, 3.862, 22.161], [1.022, 9.105, 21.683], [7.522, 5.611, 23.264], [0.401, 0.375, 19.886], [6.565, 9.105, 19.53], [3.423, 7.369, 23.693], [1.174, 2.286, 19.567], [2.338, 7.286, 19.778], [5.214, 5.696, 18.164], [7.519, 0.341, 19.286], [6.27, 9.108, 21.679], [6.23, 7.362, 23.637], [6.415, 2.296, 16.104], [2.826, 1.928, 18.317], [6.225, 3.865, 23.635], [2.271, 5.617, 23.266], [5.125, 0.706, 16.385], [1.018, 2.11, 21.679], [7.84, 5.359, 17.413], [9.204, 3.849, 17.945], [6.269, 5.612, 21.678], [5.917, 4.059, 15.477], [1.02, 5.611, 21.681], [10.337, 7.281, 20.119], [10.305, 3.827, 19.941], [3.417, 0.368, 23.685], [8.991, 2.11, 21.871], [7.267, 7.583, 15.96], [0.98, 7.362, 23.642], [0.976, 0.367, 23.636], [10.327, 8.55, 17.812], [3.864, 7.419, 18.446], [5.138, 7.499, 20.027], [10.107, 0.361, 22.161], [1.707, 5.96, 15.181], [7.7, 7.624, 18.914], [8.154, 7.585, 13.758], [7.483, 1.594, 11.145], [0.278, 2.495, 15.047], [6.798, 5.624, 19.544], [10.12, 0.607, 12.925], [4.959, 0.416, 19.878], [5.615, 2.503, 17.945], [0.996, 7.394, 13.997], [6.1, 9.446, 15.699], [2.559, 0.367, 16.316], [3.943, 3.914, 18.484], [8.434, 3.084, 13.429], [8.055, 9.73, 12.241], [3.057, 3.944, 16.269], [6.096, 5.821, 16.316], [1.498, 1.58, 12.269], [8.541, 3.143, 11.503], [8.369, 2.633, 16.483]]}, "structure_after_r2SCAN": {"cell_angstrom": [10.5, 10.5, 29.0], "elements": "Si O O Si O O Si O O O O O O O O O O O Si Si O Si O O O O Si Si O O Si O O Si Si O Si O Si Si O O O O Si Si O O O O O O O Si Si O O O Si Si Si O O Si O O O Si O O O Si O Hf Hf O Hf O O O Hf O O Hf O O O O O O Hf Hf Hf O O O O Hf O Hf Hf O O Hf Hf O O Hf O Hf Hf O Hf O Hf O Hf O O O O O Hf O O Hf O O O Hf O O O O O O O O O O O Hf O Hf O O Lu O O Lu O O O Sc Lu O Lu O O O Sc Sc Sc O", "tags": "11011001011100100110111101100100010001010000011110010010001101101000101011122212211221222112121122221112122112222112111122112212112121122122111211111111111111111111", "positions_angstrom": [[3.255, 9.435, 10.985], [3.162, 6.509, 9.932], [6.627, 9.704, 5.45], [7.16, 0.13, 11.354], [8.6, 7.512, 9.93], [6.718, 4.893, 7.644], [4.509, 2.993, 8.357], [5.871, 2.996, 9.262], [7.6, 8.615, 7.742], [2.312, 2.478, 10.685], [7.695, 4.772, 10.151], [4.374, 9.973, 9.941], [5.556, 5.339, 5.307], [1.045, 4.351, 5.967], [2.536, 10.465, 11.949], [8.348, 3.036, 8.307], [1.243, 9.675, 5.581], [10.324, 2.71, 10.839], [1.701, 6.285, 10.7], [0.204, 8.68, 6.357], [6.397, 8.304, 13.612], [5.189, 9.133, 12.953], [2.962, 1.415, 14.075], [7.93, 6.18, 12.189], [4.457, 6.346, 7.426], [5.812, -0.044, 12.24], [7.623, 6.39, 10.643], [7.862, 9.688, 6.527], [9.864, 2.401, 6.27], [1.813, 6.594, 12.247], [4.021, 10.445, 8.466], [7.293, 3.114, 5.859], [2.915, 6.08, 5.333], [1.104, 3.257, 9.959], [3.371, 5.82, 8.489], [4.822, 3.277, 6.777], [7.117, 3.914, 8.888], [2.173, 8.96, 9.911], [1.555, 5.878, 6.223], [9.937, 9.822, 12.041], [3.652, 4.265, 8.906], [3.831, 10.454, 5.346], [1.917, 5.953, 7.804], [3.85, 1.557, 8.556], [6.113, 4.17, 6.305], [3.034, 10.386, 14.7], [6.319, 7.164, 9.93], [4.668, 6.703, 15.952], [4.116, 8.439, 11.981], [1.891, 1.73, 6.199], [5.171, 9.845, 7.485], [1.168, 4.808, 10.353], [8.015, 0.734, 7.015], [0.844, 2.901, 6.704], [3.354, 5.705, 16.035], [9.223, 9.119, 5.849], [2.683, 10.059, 7.631], [0.941, 3.118, 8.317], [0.63, 8.695, 9.538], [7.329, 8.369, 9.304], [2.395, 0.167, 6.144], [10.292, 8.474, 12.817], [5.874, 9.102, 17.645], [8.362, 2.306, 6.836], [0.527, 7.165, 9.984], [4.749, 7.971, 5.427], [0.517, 7.113, 5.966], [4.431, 6.442, 5.812], [10.306, 9.786, 10.462], [0.293, 8.938, 7.964], [7.084, 9.813, 9.958], [5.069, 9.499, 5.886], [1.926, 9.29, 14.484], [7.15, 2.108, 19.467], [9.555, 1.739, 14.498], [4.365, 9.184, 21.682], [5.482, 7.435, 21.97], [6.847, 0.432, 23.443], [0.973, 2.716, 17.456], [4.363, 5.689, 21.682], [5.48, 0.434, 21.968], [4.498, 9.676, 14.359], [10.075, 7.044, 15.041], [8.146, 9.178, 23.071], [4.365, 2.186, 21.68], [2.886, 4.081, 19.63], [9.615, 5.681, 21.682], [6.891, 2.178, 21.484], [9.29, 0.428, 23.493], [7.937, 0.582, 15.062], [9.612, 7.215, 16.986], [2.897, 9.182, 23.075], [1.677, 5.746, 19.344], [4.041, 3.936, 23.494], [3.356, 9.344, 18.278], [10.838, 5.668, 17.735], [9.29, 3.927, 23.492], [5.48, 3.937, 21.968], [9.295, 7.43, 23.499], [8.142, 2.178, 23.069], [2.357, 2.4, 15.93], [5.846, 3.864, 19.926], [8.397, 3.645, 19.192], [2.894, 2.185, 23.07], [4.556, 0.398, 17.831], [1.598, 3.935, 23.444], [9.616, 9.178, 21.682], [1.492, 8.998, 19.214], [3.107, 5.884, 17.682], [10.734, 7.43, 21.974], [10.73, 3.93, 21.969], [1.645, 9.173, 21.491], [8.145, 5.679, 23.071], [0.98, 0.448, 19.701], [7.134, 9.192, 19.341], [4.046, 7.437, 23.501], [1.738, 2.362, 19.365], [2.929, 7.356, 19.607], [5.769, 5.771, 17.983], [8.12, 0.402, 19.091], [6.893, 9.176, 21.487], [6.853, 7.43, 23.444], [6.899, 2.331, 15.913], [3.402, 2.013, 18.19], [6.848, 3.933, 23.442], [2.894, 5.685, 23.074], [5.529, 0.806, 16.108], [1.641, 2.178, 21.486], [8.378, 5.418, 17.232], [9.756, 3.93, 17.767], [6.892, 5.68, 21.486], [6.39, 4.102, 15.351], [1.643, 5.679, 21.488], [10.932, 7.357, 19.925], [10.879, 3.898, 19.738], [4.04, 0.436, 23.493], [9.614, 2.177, 21.678], [7.733, 7.671, 15.816], [1.603, 7.429, 23.449], [1.599, 0.434, 23.444], [10.906, 8.609, 17.608], [4.435, 7.502, 18.276], [5.729, 7.571, 19.837], [10.73, 0.429, 21.969], [2.195, 6.089, 15.08], [8.261, 7.701, 18.719], [8.506, 7.609, 13.627], [7.553, 1.654, 11.161], [0.828, 2.601, 14.714], [7.356, 5.677, 19.348], [10.398, 0.666, 12.866], [5.569, 0.475, 19.706], [6.153, 2.49, 17.767], [1.311, 7.463, 13.949], [6.528, 9.481, 15.521], [2.958, 0.444, 16.264], [4.506, 3.974, 18.301], [8.628, 3.026, 13.49], [8.3, 9.8, 12.223], [3.567, 4.031, 16.074], [6.615, 5.879, 16.134], [1.74, 1.655, 12.344], [8.604, 3.214, 11.554], [8.875, 2.674, 16.359]]}, "run_times": ["melt and quench of 2 cells with the learned potential PET-MAD, 64 runs (164 atoms): 2,068 to 5,318 s each on 4 vCPUs (AMD EPYC, Intel Xeon).", "r²SCAN relaxation, 128 runs (164 atoms): 130 to 958 s each on 16 vCPUs (AMD EPYC, Intel Xeon).", "HSE06 single point, 4 runs (164 atoms): 495 to 709 s each on 16 vCPUs (AMD EPYC)."]}